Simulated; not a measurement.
{"film": "amorphous In–Ga–Zn oxide (In:Ga:Zn = 5:1:6)", "defect": "an oxygen vacancy", "method": "Plane-wave PAW DFT in VASP 6.6.1, with the potentials In_d, Ga_d_GW, Zn, O and H, at 450 eV, in a periodic amorphous cell of about 72 metal atoms, made self-consistent at the one k-point (¼, ¼, ¼). Each run begins with a rough one in PBEsol, which in a charged cell gives a BRMIX warning, as it starts from neutral atoms. Every run is a single point at a structure that r²SCAN relaxed in our DFT code, in a cell that a learned potential had quenched. A defect's structure is a minimum from a search about one site. It needn't be the lowest there, nor its charge the stable one. The cell has one defect for about 100 O, and a uniform background cancels any charge. Its O are matched to the perfect film's by the least movement, which also names any vacant site, and a distance from the defect is from the nearest of that site and its H. r²SCAN and LAK are meta-GGAs, and HSE06 is a screened hybrid. A quadrupole coupling, as NMR sees it, is C_Q = eQV_zz/h, where V_zz is the largest principal value in size of the electric field gradient at the nucleus, with the atoms at rest and no spin. η is that tensor's asymmetry, from 0 to 1, and near 1 the sign of C_Q means little. Q is 2.85783 for ²H, −25.58 for ¹⁷O, 772 for ¹¹⁵In, 107 for ⁷¹Ga and 122 for ⁶⁷Zn, in mb (Pyykkö, Mol. Phys. 116, 1328, 2018), the last good to 8%. The cores are frozen, so their polarisation is left out. The atoms described are any H, any hydroxyl's O, the nearest metal to any H on metal and, where electrons are trapped, the nearby metal or pair of metals whose spheres gain most s electrons in r²SCAN. Beside an H, those must also match the metals that hold the electrons in our DFT code. If that leaves no O or no metal, the most changed one is added, which is that within 4 Å whose 1s level the defect moves most, up or down. In, Ga and Zn count as bonded to O within 2.65, 2.35 and 2.5 Å, and to H within 2.45, 2.2 and 2.25, and H to O within 1.3.", "film's_making": "The film is modelled by 7 cubic, periodic and stoichiometric cells of 162 atoms, with no surface and no hydrogen of their own. A learned potential cooled each from a melt, at 10 K/ps from 1,900 to 700 K, at no pressure. 1 more of this film's cells was dropped for beginning to crystallise. r²SCAN relaxed the cells to zero pressure, though a cube keeps a shear stress of about 1 GPa, and aged them: it put a vacancy (neutral, and +2) or a proton at each O, or a hydride beside each metal atom, relaxed, undid that and relaxed again, and kept any form that was over 0.04 eV lower with no O–O or metal–metal bond. A wider search can still find lower ones. A sputtered or ALD film isn't made so, and its structure may differ.", "known_errors": "Against PySCF's r²SCAN with all electrons in 11 small molecules, the gradients at In, Ga and Zn were on average 10 to 12% too small with the usual potentials, and 2 to 4% with semicore ones, which free the next s and p shells. With either they were about 4% too small at O, and 3% too large at H. In four cells of amorphous InGaZnO₄, semicore potentials raised In's by 10%, Ga's by 9% and Zn's by 4%. No value here is corrected for that. In five defects' cells with the usual potentials, a cutoff of 600 eV or four k-points moved an element's in r²SCAN by under 1% on average. No larger cell was tried, and no second code has repeated a film.", "lab_check": "Against seven measured couplings of Zn, Ga and O in crystalline oxides and hydroxides, r²SCAN's median miss was 20%, which misses our bar of 15%, LAK's 20% and HSE06's 18%. r²SCAN's were 20 to 26% too small at three Ga, 43% at the one Zn, and up to 17% too large at three O. With semicore potentials, which we tried afterwards, its median miss was 18%. We found none at In or H, or in a film.", "series": "Quadrupole couplings: oxygen vacancies in amorphous In–Ga–Zn oxide (In:Ga:Zn = 5:1:6)", "cell": {"name": "cell 4, site 81", "atoms_with_no_defect": "In30 Ga6 Zn36 O90", "side_Å": 12.75, "film's_density_g/cm³": 6.14}, "charge": "0", "metals_about_the_vacant_site_in_the_perfect_film": "In2Zn2", "atoms_within_4_Å_of_the_defect_or_described_below,_by_their_numbers_in_this_cell,_xyz_in_Å": "the vacant site: 0.00 0.00 0.00; In 1: 0.63 -1.13 0.54; Zn 62: -1.68 -0.23 1.44; O 120: 1.64 0.30 1.96; O 146: -1.18 1.49 -1.75; Zn 64: 1.80 1.79 0.60; Zn 43: -1.26 2.32 0.07; In 20: 0.54 0.61 -2.59; O 104: 1.88 1.80 -1.40; O 147: 2.48 -1.83 -0.25; O 92: -0.48 -2.80 1.37; O 109: 1.09 -1.50 -2.58; O 74: 0.39 3.14 0.74; O 103: -2.50 1.63 1.40; O 145: -1.06 -0.63 3.23; Zn 71: 0.46 0.60 3.47; O 96: -3.30 -1.11 0.77; Zn 48: 3.60 -0.27 -0.82; In 12: -2.82 0.41 -2.51; O 100: -1.18 -0.53 -3.61; O 82: 3.71 1.10 0.68", "about_this_form": ["In r²SCAN this form's highest filled level lies 0.3 to 0.7 eV under the conduction edge. "], "nuclei": [{"nucleus": "¹⁷O of atom 146", "is": "the most changed O within 4 Å", "neighbours_(and_how_many_O_each_metal_has)": "Zn at 2.00 Å (4 O), In at 2.10 Å (5 O), In at 2.11 Å (6 O), Zn at 2.13 Å (4 O)", "from_the_defect_Å": 2.59, "in_the_perfect_film": "Zn at 2.01 Å (4 O), Zn at 2.04 Å (4 O), In at 2.09 Å (5 O), In at 2.12 Å (6 O)", "moved_from_there_Å": 0.2, "in_the_perfect_film_in_r²SCAN": {"C_Q_MHz": 1.17, "η": 0.95}, "C_Q_MHz": {"r²SCAN": 1.8, "LAK": 1.66, "HSE06": 1.99}, "η": {"r²SCAN": 0.43, "LAK": 0.44, "HSE06": 0.46}}, {"nucleus": "¹¹⁵In of atom 1", "is": "a metal with a share of the trapped electrons", "neighbours": "O at 2.13, 2.17 and 2.25 Å; nearest metal Zn at 2.64 Å", "from_the_defect_Å": 1.4, "in_the_perfect_film": "O at 2.09, 2.10, 2.12, 2.14 and 2.48 Å; nearest metal Zn at 2.93 Å", "moved_from_there_Å": 0.76, "s_electrons_gained_in_r²SCAN": 0.19, "in_the_perfect_film_in_r²SCAN": {"C_Q_MHz": 200, "η": 0.72}, "C_Q_MHz": {"r²SCAN": 249, "LAK": -251, "HSE06": 263}, "η": {"r²SCAN": 0.96, "LAK": 0.99, "HSE06": 0.97}}, {"nucleus": "⁶⁷Zn of atom 62", "is": "a metal with a share of the trapped electrons", "neighbours": "O at 1.94, 1.96 and 2.03 Å; nearest metal In at 2.64 Å", "from_the_defect_Å": 2.23, "in_the_perfect_film": "O at 1.98, 1.99, 2.02 and 2.08 Å; nearest metal Zn at 2.78 Å", "moved_from_there_Å": 0.2, "s_electrons_gained_in_r²SCAN": 0.06, "in_the_perfect_film_in_r²SCAN": {"C_Q_MHz": 12.6, "η": 0.06}, "C_Q_MHz": {"r²SCAN": -17.4, "LAK": -17.1, "HSE06": -17.6}, "η": {"r²SCAN": 0.58, "LAK": 0.51, "HSE06": 0.49}}], "other_atoms_within_4_Å": {"columns": "the atom (and its neighbours), its distance from the defect in Å, C_Q in MHz in the perfect film in r²SCAN, the same here in r²SCAN, LAK and HSE06, and η here in r²SCAN", "rows": ["O 120 (InZn3) 2.57 -2.47 -1.63 -1.47 -1.61 0.78", "Zn 64 (4 O, was 5 O) 2.61 17.6 35.6 36.3 35.9 0.28", "Zn 43 (4 O) 2.64 18.4 19.9 20.2 20.2 0.37", "In 20 (6 O) 2.72 174 222 219 233 0.83", "O 104 (InGaZn) 2.95 -4.79 4.95 4.72 5.15 0.75", "O 147 (In2Zn2) 3.09 3.20 2.83 2.65 2.87 0.32", "O 92 (In3) 3.16 3.46 4.75 4.37 5.02 0.34", "O 109 (In4) 3.18 3.66 3.89 3.73 4.08 0.69", "O 74 (InZn3) 3.25 3.53 3.07 2.89 3.20 0.34", "O 103 (Zn4) 3.29 -2.85 -2.86 -2.70 -2.91 0.91", "O 145 (InZn3) 3.46 -1.14 -1.12 -1.06 -1.24 0.69", "Zn 71 (4 O) 3.55 13.2 11.1 11.5 11.6 0.84", "O 96 (InZn3) 3.57 -2.45 -2.51 -2.34 -2.71 0.65", "Zn 48 (4 O) 3.70 15.7 14.9 15.4 15.3 0.39", "In 12 (5 O) 3.79 229 199 196 210 0.36", "O 100 (In3Ga) 3.83 -2.19 1.74 1.74 -1.78 0.96", "O 82 (InZn3) 3.93 3.39 2.48 2.20 2.66 0.57"]}, "run_times": ["r²SCAN ground state, with core levels and field gradients, in VASP, 2 runs (161 to 162 atoms): 422 to 558 s each on 16 vCPUs (AMD EPYC).", "LAK ground state, with core levels and field gradients, in VASP (161 atoms): 604 s on 16 vCPUs (Intel Xeon).", "HSE06 ground state, with core levels and field gradients, in VASP (161 atoms): 3,157 s on 16 vCPUs (AMD EPYC)."]}